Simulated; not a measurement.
{"material": "amorphous SiO₂/largely crystalline HfO₂ with an oxide layer of 75% Na and 25% In", "family": "dipole layers between amorphous silica and largely crystalline hafnia", "design": {"dopant": "In", "codopant": "Na", "share": 75}, "added_cations_1e14_per_cm2": {"In": 1.81, "Na": 5.44}, "method": "Learned potentials made this structure. NEP89 quenched the two films, and PET-MAD relaxed them, and then, with every mass set to 25 u, melted the middle of the stack at 5000 K, held it at 3200 K for 4.5 ps, cooled it to 1400 K in 9 ps and then to 100 K, and relaxed it. r²SCAN at 500 eV (PAW, Γ point, dipole correction) then relaxed it for up to 12 steps, towards 0.12 eV/Å. Atoms tagged 0 stayed where the potentials put them, and those tagged 2 moved as one body. The undoped stacks' and crystalline oxides' values were calculated beforehand in the DFT code, with the same PAW files. A threshold shift is the vacuum step of a blank, which is the same stack with a layer of HfO₂, less this stack's.", "check_against_measurements": "This method missed its check: for six elements, differences between mean shifts were 0.32 V off, where 0.25 was allowed and predicting no change gives 0.44. That supports a large change's direction, and not its size. The other quantities are unchecked. No measured shift was compared for In. No measured shift was compared for Na.", "limits": "There is no silicon channel, gate metal or fixed charge, and the layer was put at the interface by hand. The potentials have no explicit long-range electrostatics. PET-MAD's energies favour large dipoles more than r²SCAN's do, so it probably exaggerates differences between layers. The slab's free faces can set its gap. The melt's height is fixed by an assumed volume for each oxide, which the added thickness mostly repeats.", "note": "This is one small glass. Its step scatters from glass to glass by 0.6 to 1.2 V, depending on the layer, so only the mean of many is a prediction. A state's shares are as the DFT code divides it among the atoms, and another division would give other shares.", "zero_of_the_shifts": "The blank only adds HfO₂ to HfO₂, which should shift nothing, yet its vacuum step lies 0.26 ± 0.05 V from that of the stack with no layer, for an unknown cause. So the zero of these shifts is unsure by about that much, and those from the blank were mostly more negative than the measured ones.", "threshold_shift_of_all_cells_V": {"mean": -1.382, "standard_error": 0.087, "cells": 126, "mean_from_the_stack_with_no_layer": -1.115}, "r2SCAN": {"vacuum_step_hafnia_less_silica_eV": -0.532, "slab_gap_eV": 3.925, "highest_filled_state_shares": {"Si": 0.0, "O": 0.94, "Hf": 0.04, "Na": 0.01, "In": 0.0}, "lowest_empty_state_shares": {"Si": 0.01, "O": 0.55, "Hf": 0.14, "Na": 0.02, "In": 0.28}, "threshold_shift_V": -1.074, "largest_force_left_eV_per_angstrom": 0.061, "dopants": {"In": {"effective_coordination_number": 5.2, "oxygen_bond_angstrom": 2.146, "share_of_its_oxygens_on_Si": 0.1, "share_of_its_oxygens_on_Hf": 0.9}, "Na": {"effective_coordination_number": 4.05, "oxygen_bond_angstrom": 2.399, "share_of_its_oxygens_on_Si": 0.79, "share_of_its_oxygens_on_Hf": 0.37}}, "Si_O_Si_bridges": 44, "oxygens_on_one_Si": 9, "O_O_bonds": 0}, "structure_from_the_learned_potentials": {"cell_angstrom": [10.5, 10.5, 28.0], "elements": "Si Si O O Si O O Si O Si Si Si O O O O Si Si O O O O Si O O O O O Si O Si O O O O O Si O Si O Si O O O O O O O O O Si O Si Si Si Si O Si O O O O O Si Si O O O O O O Si O Hf O Hf O O O O O O O O O Hf O Hf Hf O O O O O O Hf Hf O Hf Hf O O O O O O Hf Hf O Hf Hf Hf O O Hf O Hf O O Hf O Hf O O Hf Hf O Hf O O O O O O Hf O O O O Hf O Hf O O O Na Na O Na Na O Na Na O O In O In", "tags": "01100001000110100010110101011010010101101011100000010111000111101101010122212111112121121221121211112112222111212221222222221211222111221122111111111111111111", "positions_angstrom": [[4.136, 7.156, 6.236], [6.192, 10.208, 13.768], [7.49, 2.862, 11.112], [8.192, 3.64, 8.554], [0.783, 10.255, 5.888], [3.46, 0.611, 8.92], [5.888, 6.121, 8.455], [4.213, 6.473, 11.538], [10.328, 5.417, 7.833], [1.398, 2.364, 6.382], [1.23, 7.497, 5.807], [7.014, 7.407, 12.44], [4.606, 0.032, 13.409], [1.045, 3.868, 5.958], [2.291, 3.138, 9.842], [9.166, 0.664, 8.753], [3.33, 0.616, 7.313], [4.938, 7.411, 8.852], [5.783, 6.517, 11.914], [4.761, 0.127, 6.774], [5.224, 2.556, 12.669], [7.838, 8.042, 11.154], [5.347, 4.935, 7.433], [2.971, 1.092, 11.738], [4.253, 4.158, 8.342], [9.927, 9.694, 11.26], [7.31, 9.97, 6.989], [1.048, 6.082, 9.896], [9.452, 8.242, 10.926], [4.71, 5.647, 6.117], [8.638, 3.524, 10.135], [0.608, 2.029, 7.763], [0.932, 1.259, 5.253], [1.285, 0.803, 9.975], [3.703, 7.352, 7.795], [3.995, 4.99, 10.877], [5.804, 9.42, 7.058], [4.481, 2.373, 10.223], [0.493, 4.221, 13.928], [8.168, 1.87, 6.608], [0.061, 1.482, 9.188], [9.794, 10.191, 6.484], [6.488, 8.698, 13.281], [7.016, 0.716, 12.693], [3.229, 6.739, 12.716], [0.265, 6.257, 5.364], [1.03, 7.616, 7.437], [5.348, 8.243, 5.989], [2.071, 10.156, 6.906], [5.714, 8.797, 8.561], [7.937, 3.423, 6.981], [9.927, 2.542, 10.233], [8.584, 0.428, 7.232], [2.905, 1.598, 10.148], [3.817, 3.786, 9.843], [0.107, 5.647, 11.194], [6.418, 3.913, 6.804], [10.377, 4.962, 6.271], [2.784, 7.264, 5.379], [4.16, 7.544, 10.262], [10.264, 7.11, 11.81], [9.225, 4.938, 10.682], [7.521, 3.075, 13.809], [0.256, 6.779, 8.602], [4.005, 1.484, 12.964], [1.742, 4.252, 14.931], [2.973, 2.084, 6.683], [9.714, 7.79, 9.319], [0.846, 8.879, 5.037], [0.782, 4.838, 12.43], [8.918, 4.305, 6.026], [6.833, 2.361, 12.559], [3.647, 0.372, 22.899], [10.267, 7.369, 21.435], [6.133, 2.12, 21.135], [9.145, 5.694, 18.719], [6.131, 5.619, 21.142], [4.571, 0.251, 19.196], [10.163, 0.466, 19.332], [8.131, 3.258, 17.033], [4.644, 8.855, 17.116], [4.802, 5.487, 17.207], [0.882, 9.118, 21.143], [4.801, 7.279, 19.318], [0.879, 5.62, 21.149], [0.843, 7.837, 17.464], [2.489, 3.781, 18.545], [2.354, 2.12, 22.527], [8.741, 6.614, 15.032], [8.896, 3.868, 22.904], [8.856, 2.125, 20.94], [7.068, 8.758, 18.239], [7.872, 0.755, 18.287], [3.609, 2.127, 20.943], [10.455, 2.167, 16.702], [10.267, 3.87, 21.432], [10.239, 9.8, 15.283], [9.845, 6.327, 16.944], [1.754, 2.132, 15.531], [9.412, 2.115, 18.414], [6.132, 9.119, 21.14], [7.899, 6.379, 13.261], [8.912, 0.722, 14.945], [3.608, 9.118, 20.947], [3.645, 3.869, 22.902], [8.854, 5.618, 20.947], [2.353, 5.618, 22.532], [3.544, 8.945, 18.833], [5.323, 2.146, 17.391], [8.798, 9.475, 18.857], [2.353, 9.118, 22.53], [8.903, 2.638, 15.178], [8.896, 0.372, 22.894], [8.894, 7.369, 22.905], [7.602, 9.118, 22.528], [9.938, 7.503, 19.275], [10.27, 0.37, 21.427], [6.454, 3.868, 22.953], [3.604, 5.618, 20.945], [7.604, 2.12, 22.524], [3.644, 7.368, 22.9], [5.02, 0.37, 21.429], [6.457, 0.371, 22.953], [1.204, 3.868, 22.959], [3.536, 5.397, 18.816], [7.602, 5.618, 22.53], [2.764, 1.45, 17.054], [3.707, 2.165, 18.641], [1.207, 0.37, 22.953], [1.204, 7.371, 22.963], [6.454, 7.37, 22.956], [9.763, 9.229, 17.141], [1.794, 9.434, 18.259], [9.918, 3.912, 19.234], [5.016, 3.869, 21.428], [8.856, 9.116, 20.945], [4.956, 3.841, 19.345], [0.094, 2.636, 13.888], [0.882, 2.121, 21.14], [5.017, 7.367, 21.429], [7.023, 6.93, 15.867], [5.962, 7.248, 17.464], [7.239, 5.741, 18.386], [2.383, 6.941, 18.37], [9.645, 4.788, 14.652], [3.736, 4.621, 13.867], [7.805, 0.016, 10.666], [1.312, 0.362, 14.7], [3.234, 9.658, 15.397], [0.534, 0.932, 12.317], [6.349, 10.459, 15.318], [1.358, 7.402, 13.59], [2.228, 9.147, 10.045], [3.23, 2.223, 14.139], [9.543, 8.252, 14.332], [6.27, 3.96, 17.65], [1.337, 8.293, 15.664], [6.065, 0.149, 17.339]]}, "structure_after_r2SCAN": {"cell_angstrom": [10.5, 10.5, 28.0], "elements": "Si Si O O Si O O Si O Si Si Si O O O O Si Si O O O O Si O O O O O Si O Si O O O O O Si O Si O Si O O O O O O O O O Si O Si Si Si Si O Si O O O O O Si Si O O O O O O Si O Hf O Hf O O O O O O O O O Hf O Hf Hf O O O O O O Hf Hf O Hf Hf O O O O O O Hf Hf O Hf Hf Hf O O Hf O Hf O O Hf O Hf O O Hf Hf O Hf O O O O O O Hf O O O O Hf O Hf O O O Na Na O Na Na O Na Na O O In O In", "tags": "01100001000110100010110101011010010101101011100000010111000111101101010122212111112121121221121211112112222111212221222222221211222111221122111111111111111111", "positions_angstrom": [[4.136, 7.156, 6.236], [6.267, 10.264, 13.708], [7.538, 2.93, 11.093], [8.192, 3.64, 8.554], [0.783, 10.255, 5.888], [3.46, 0.611, 8.92], [5.888, 6.121, 8.455], [4.282, 6.47, 11.531], [10.328, 5.417, 7.833], [1.398, 2.364, 6.382], [1.23, 7.497, 5.807], [7.07, 7.457, 12.387], [4.68, 0.118, 13.388], [1.045, 3.868, 5.958], [2.312, 3.157, 9.862], [9.166, 0.664, 8.753], [3.33, 0.616, 7.313], [4.938, 7.411, 8.852], [5.868, 6.549, 11.825], [4.761, 0.127, 6.774], [5.293, 2.609, 12.594], [7.884, 8.11, 11.108], [5.347, 4.935, 7.433], [3.004, 1.142, 11.742], [4.253, 4.158, 8.342], [9.986, 9.738, 11.19], [7.31, 9.97, 6.989], [1.104, 6.121, 9.864], [9.498, 8.282, 10.894], [4.71, 5.647, 6.117], [8.684, 3.561, 10.116], [0.608, 2.029, 7.763], [0.932, 1.259, 5.253], [1.307, 0.817, 9.968], [3.703, 7.352, 7.795], [4.056, 4.991, 10.873], [5.804, 9.42, 7.058], [4.508, 2.37, 10.185], [0.604, 4.294, 13.87], [8.168, 1.87, 6.608], [0.068, 1.474, 9.188], [9.794, 10.191, 6.484], [6.508, 8.75, 13.202], [7.087, 0.771, 12.639], [3.353, 6.728, 12.755], [0.265, 6.257, 5.364], [1.03, 7.616, 7.437], [5.348, 8.243, 5.989], [2.071, 10.156, 6.906], [5.714, 8.797, 8.561], [7.937, 3.423, 6.981], [9.952, 2.553, 10.218], [8.584, 0.428, 7.232], [2.923, 1.613, 10.147], [3.838, 3.79, 9.847], [0.167, 5.691, 11.162], [6.418, 3.913, 6.804], [10.377, 4.962, 6.271], [2.784, 7.264, 5.379], [4.154, 7.542, 10.257], [10.316, 7.154, 11.767], [9.295, 4.971, 10.643], [7.574, 3.131, 13.783], [0.256, 6.779, 8.602], [4.07, 1.563, 12.931], [1.823, 4.336, 14.904], [2.973, 2.084, 6.683], [9.722, 7.8, 9.296], [0.846, 8.879, 5.037], [0.893, 4.911, 12.378], [8.918, 4.305, 6.026], [6.896, 2.416, 12.53], [3.823, 0.519, 22.768], [10.443, 7.516, 21.304], [6.309, 2.267, 21.004], [9.287, 5.828, 18.602], [6.306, 5.766, 21.012], [4.748, 0.39, 19.067], [10.31, 0.601, 19.202], [8.274, 3.394, 16.934], [4.77, 8.978, 17.0], [4.937, 5.642, 17.052], [1.057, 9.265, 21.012], [4.973, 7.415, 19.188], [1.055, 5.767, 21.018], [0.994, 7.955, 17.354], [2.666, 3.926, 18.437], [2.53, 2.267, 22.396], [8.886, 6.712, 14.938], [9.071, 4.015, 22.773], [9.032, 2.272, 20.809], [7.228, 8.895, 18.105], [8.004, 0.883, 18.194], [3.785, 2.274, 20.812], [10.565, 2.252, 16.614], [10.442, 4.017, 21.301], [10.363, 9.884, 15.168], [9.996, 6.444, 16.824], [1.859, 2.215, 15.485], [9.529, 2.25, 18.337], [6.307, 9.266, 21.009], [7.98, 6.446, 13.197], [9.043, 0.811, 14.819], [3.783, 9.265, 20.816], [3.821, 4.016, 22.771], [9.029, 5.766, 20.816], [2.529, 5.765, 22.401], [3.679, 9.069, 18.713], [5.467, 2.305, 17.243], [8.955, 9.603, 18.74], [2.528, 9.265, 22.4], [9.022, 2.717, 15.092], [9.071, 0.519, 22.763], [9.07, 7.516, 22.774], [7.778, 9.265, 22.397], [10.095, 7.639, 19.147], [10.446, 0.517, 21.296], [6.63, 4.015, 22.822], [3.78, 5.766, 20.814], [7.78, 2.267, 22.393], [3.82, 7.516, 22.769], [5.195, 0.517, 21.298], [6.632, 0.518, 22.822], [1.38, 4.015, 22.828], [3.705, 5.544, 18.694], [7.778, 5.765, 22.399], [2.912, 1.56, 16.98], [3.884, 2.315, 18.526], [1.382, 0.518, 22.822], [1.38, 7.518, 22.832], [6.63, 7.517, 22.825], [9.909, 9.341, 17.022], [1.939, 9.565, 18.126], [10.076, 4.057, 19.114], [5.192, 4.016, 21.297], [9.032, 9.263, 20.814], [5.143, 3.998, 19.21], [0.207, 2.716, 13.801], [1.058, 2.268, 21.009], [5.192, 7.514, 21.298], [7.174, 7.048, 15.753], [6.111, 7.404, 17.339], [7.388, 5.886, 18.264], [2.536, 7.087, 18.288], [9.74, 4.862, 14.556], [3.874, 4.732, 14.006], [7.841, 0.033, 10.652], [1.441, 0.46, 14.629], [3.347, 9.745, 15.321], [0.6, 0.976, 12.284], [6.491, 10.503, 15.248], [1.462, 7.485, 13.496], [2.222, 9.139, 9.86], [3.339, 2.347, 14.1], [9.664, 8.342, 14.203], [6.411, 4.127, 17.483], [1.473, 8.381, 15.547], [6.194, 0.29, 17.254]]}, "run_times": ["melt and quench of 2 cells with the learned potential PET-MAD, 64 runs (158 atoms): 2,750 to 7,012 s each on 4 vCPUs (AMD EPYC, Intel Xeon).", "r²SCAN relaxation, 126 runs (158 atoms): 117 to 786 s each on 16 vCPUs (AMD EPYC, Intel Xeon).", "HSE06 single point, 4 runs (158 atoms): 365 to 646 s each on 16 vCPUs (AMD EPYC)."]}